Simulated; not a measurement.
{"formula": "CsNa3PbO4", "space_group": "P-1", "property": "electric field gradients and quadrupole couplings", "method": {"name": "r²SCAN", "program": "dft", "known_error": "In our tests on 74 crystals, 83 quadrupole couplings of various elements lay typically 10% from the measured ones, and within 25% four times in five, though small ones can be far off."}, "notes": ["The gradients are for atoms at rest. Vzz is the tensor's principal value of largest size. A coupling is the size of eQVzz/h, for the isotope's tabulated quadrupole moment Q (Stone, IAEA, INDC(NDS)-0833, 2021). A site's number counts its element's sites in the structure's order.", "Spin–orbit coupling is left out, which can move the gradients at and beside Pb. In our tests it moved some heavy elements' by next to nothing, and Bi's in Bi₂Se₃ by over half.", "We haven't compared a gradient at Pb1 and Pb2 with measurement, so the known error doesn't cover it.", "The remaining notes are on the crystal's structure and ground state.", "The gap in r²SCAN is typically 20 to 30% too narrow, by our tests."], "caution": "Some of these results are doubtful; see the notes after them.", "values": {"sites": {"Cs1": {"Vzz_1e21_V_per_m2": -5.88, "asymmetry": 0.84, "isotope": "133Cs", "quadrupole_coupling_size_MHz": 0.488, "highest_NQR_line_MHz": 0.097}, "Cs2": {"Vzz_1e21_V_per_m2": -6.0, "asymmetry": 0.54, "isotope": "133Cs", "quadrupole_coupling_size_MHz": 0.498, "highest_NQR_line_MHz": 0.103}, "Na1": {"Vzz_1e21_V_per_m2": 1.29, "asymmetry": 0.27, "Vzz_axis": "at 86° to its shortest bond (to O)", "isotope": "23Na", "quadrupole_coupling_size_MHz": 3.25, "highest_NQR_line_MHz": 1.64}, "Na2": {"Vzz_1e21_V_per_m2": 1.39, "asymmetry": 0.34, "Vzz_axis": "at 87° to its shortest bond (to O)", "isotope": "23Na", "quadrupole_coupling_size_MHz": 3.49, "highest_NQR_line_MHz": 1.78}, "Na3": {"Vzz_1e21_V_per_m2": 1.55, "asymmetry": 0.5, "Vzz_axis": "at 90° to its shortest bond (to O)", "isotope": "23Na", "quadrupole_coupling_size_MHz": 3.91, "highest_NQR_line_MHz": 2.03}, "Na4": {"Vzz_1e21_V_per_m2": 1.04, "asymmetry": 0.06, "Vzz_axis": "at 86° to its shortest bond (to O)", "isotope": "23Na", "quadrupole_coupling_size_MHz": 2.61, "highest_NQR_line_MHz": 1.3}, "Na5": {"Vzz_1e21_V_per_m2": 1.64, "asymmetry": 0.16, "Vzz_axis": "at 85° to its shortest bond (to O)", "isotope": "23Na", "quadrupole_coupling_size_MHz": 4.13, "highest_NQR_line_MHz": 2.07}, "Na6": {"Vzz_1e21_V_per_m2": 1.74, "asymmetry": 0.1, "Vzz_axis": "at 87° to its shortest bond (to O)", "isotope": "23Na", "quadrupole_coupling_size_MHz": 4.38, "highest_NQR_line_MHz": 2.19}, "Pb1": {"Vzz_1e21_V_per_m2": 12.6, "asymmetry": 0.13}, "Pb2": {"Vzz_1e21_V_per_m2": 10.9, "asymmetry": 0.07}, "O1": {"Vzz_1e21_V_per_m2": 10.5, "asymmetry": 0.11, "isotope": "17O", "quadrupole_coupling_size_MHz": 6.49, "highest_NQR_line_MHz": 1.94}, "O2": {"Vzz_1e21_V_per_m2": 12.9, "asymmetry": 0.01, "isotope": "17O", "quadrupole_coupling_size_MHz": 7.96, "highest_NQR_line_MHz": 2.39}, "O3": {"Vzz_1e21_V_per_m2": 13.4, "asymmetry": 0.05, "isotope": "17O", "quadrupole_coupling_size_MHz": 8.27, "highest_NQR_line_MHz": 2.48}, "O4": {"Vzz_1e21_V_per_m2": 12.4, "asymmetry": 0.07, "isotope": "17O", "quadrupole_coupling_size_MHz": 7.7, "highest_NQR_line_MHz": 2.31}, "O5": {"Vzz_1e21_V_per_m2": 10.4, "asymmetry": 0.05, "isotope": "17O", "quadrupole_coupling_size_MHz": 6.41, "highest_NQR_line_MHz": 1.92}, "O6": {"Vzz_1e21_V_per_m2": 13.0, "asymmetry": 0.09, "isotope": "17O", "quadrupole_coupling_size_MHz": 8.03, "highest_NQR_line_MHz": 2.41}, "O7": {"Vzz_1e21_V_per_m2": 12.8, "asymmetry": 0.04, "isotope": "17O", "quadrupole_coupling_size_MHz": 7.95, "highest_NQR_line_MHz": 2.38}, "O8": {"Vzz_1e21_V_per_m2": 12.8, "asymmetry": 0.04, "isotope": "17O", "quadrupole_coupling_size_MHz": 7.95, "highest_NQR_line_MHz": 2.39}}}, "structure": {"cell": {"a": 6.757, "b": 8.701, "c": 11.625, "alpha": 82.3, "beta": 76.21, "gamma": 79.28}, "sites": [["Cs", "2i", 0.0022, 0.3821, 0.381], ["Cs", "2i", 0.0389, 0.1412, 0.1249], ["Na", "2i", 0.1798, 0.948, 0.3935], ["Na", "2i", 0.1876, 0.4453, 0.8966], ["Na", "2i", 0.195, 0.1806, 0.647], ["Na", "2i", 0.4296, 0.0446, 0.8768], ["Na", "2i", 0.4598, 0.5687, 0.3743], ["Na", "2i", 0.4748, 0.3227, 0.1154], ["Pb", "2i", 0.1735, 0.7058, 0.1481], ["Pb", "2i", 0.4425, 0.7967, 0.6317], ["O", "2i", 0.1358, 0.201, 0.8512], ["O", "2i", 0.1681, 0.7113, 0.3273], ["O", "2i", 0.1804, 0.9403, 0.5922], ["O", "2i", 0.1846, 0.4879, 0.0895], ["O", "2i", 0.3432, 0.6134, 0.7561], ["O", "2i", 0.372, 0.8411, 0.0322], ["O", "2i", 0.3809, 0.334, 0.5051], ["O", "2i", 0.3895, 0.1106, 0.2735]], "relaxed_in": "r²SCAN", "starting_structure": "a measured one from the Crystallography Open Database"}, "ground_state": {"method": "r²SCAN", "program": "dft", "energy_above_hull_meV_per_atom": 0, "magnetic_order": "none"}, "notes_on_the_results": {"notes": ["Where the asymmetry is near 1, Vzz's sign and axis say little."]}, "run_times": {"this_property": ["r²SCAN single point with electric field gradients (36 atoms, 72 k-points): 36 s on 16 vCPUs (AMD EPYC)."]}}